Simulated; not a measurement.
{"formula": "Zr2Ni9Ge", "space_group": "P4/mmm", "property": "electric field gradients and quadrupole couplings", "method": {"name": "r²SCAN", "program": "our DFT code", "known_error": "In our tests on 74 crystals, 83 quadrupole couplings of various elements lay typically 10% from the measured ones, and within 25% four times in five, though small ones can be far off."}, "notes": ["The gradients are for atoms at rest. Vzz is the tensor's principal value of largest size. A coupling is the size of eQVzz/h, for the isotope's tabulated quadrupole moment Q (Stone, IAEA, INDC(NDS)-0833, 2021). A site's number counts its element's sites in the structure's order.", "The gradient at Ni1, Ni2, Ni3 and Ni4 is less sure than the known error says. In our repeats of gradients over 0.3 × 10²¹ V/m² that passed our other checks, our DFT code's and VASP's sizes differed by over a quarter at 17 of 48 sites of Ni and 12 of 44 of Ir, against 4% of all others."], "caution": "Some of these results are doubtful; see the notes after them.", "values": {"sites": {"Zr": {"Vzz_1e21_V_per_m2": 0.82, "asymmetry": 0.0, "isotope": "91Zr", "quadrupole_coupling_size_MHz": 3.48, "highest_NQR_line_MHz": 1.04}, "Ni1": {"Vzz_1e21_V_per_m2": -4.53, "asymmetry": 0.0, "isotope": "61Ni", "quadrupole_coupling_size_MHz": 17.7, "highest_NQR_line_MHz": 8.87}, "Ni2": {"Vzz_1e21_V_per_m2": -3.65, "asymmetry": 0.35, "isotope": "61Ni", "quadrupole_coupling_size_MHz": 14.3, "highest_NQR_line_MHz": 7.29}, "Ni3": {"Vzz_1e21_V_per_m2": -4.25, "asymmetry": 0.0, "isotope": "61Ni", "quadrupole_coupling_size_MHz": 16.6, "highest_NQR_line_MHz": 8.32}, "Ni4": {"Vzz_1e21_V_per_m2": -3.96, "asymmetry": 0.49, "isotope": "61Ni", "quadrupole_coupling_size_MHz": 15.5, "highest_NQR_line_MHz": 8.07}, "Ge": {"Vzz_1e21_V_per_m2": 0.24, "asymmetry": 0.0, "Vzz_axis": "along c", "isotope": "73Ge", "quadrupole_coupling_size_MHz": 1.13, "highest_NQR_line_MHz": 0.188}}}, "structure": {"cell": {"a": 3.68, "c": 10.82}, "sites": [["Zr", "2g", 0, 0, 0.327], ["Ni", "1c", 0.5, 0.5, 0], ["Ni", "2e", 0, 0.5, 0.5], ["Ni", "2h", 0.5, 0.5, 0.3256], ["Ni", "4i", 0, 0.5, 0.1533], ["Ge", "1a", 0, 0, 0]], "relaxed_in": "r²SCAN", "starting_structure": "a calculated one from the Alexandria database"}, "ground_state": {"method": "r²SCAN", "program": "our DFT code", "energy_above_hull_meV_per_atom": 32, "magnetic_order": "none"}, "notes_on_the_results": {"notes": ["At Ge, a coarser mesh of k-points changes the gradient by 15%.", "By Löwdin's projections, Ge's p orbital along the axis of Vzz holds 1.06 electrons, and the two across it 1.07 each on average. These counts move charge from anions to cations, so they compare only between sites with like neighbours, and to about 0.03 electron. In our tests an imbalance of under 0.2 electron followed the gradient poorly.", "At Zr, Ni1, Ni2, Ni3 and Ni4, a coarser mesh of k-points may change the gradient by up to a quarter, or by 0.04 × 10²¹ V/m² where it is small."]}, "run_times": {"this_property": ["Our DFT code, r²SCAN single point with electric field gradients (12 atoms, 1,296 k-points): 32 s on 16 vCPUs (Intel Xeon).", "Our DFT code, r²SCAN single point with electric field gradients (12 atoms, 588 k-points): 52 s on 4 vCPUs (Intel Xeon).", "Our DFT code, r²SCAN single point (12 atoms, 588 k-points): 70 s on 4 vCPUs (Intel Xeon).", "Together these used 17 vCPU-minutes."]}}